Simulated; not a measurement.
{"formula": "CuC2S2O6F6", "space_group": "P-1", "property": "a calculation that gave no result", "of": {"calculation": "magnetocrystalline anisotropy", "settings": {"functional": "r2SCAN", "self-consistent": false}}, "method": {"name": "magnetocrystalline anisotropy, for the crystal as relaxed in r²SCAN+rVV10", "program": "dft"}, "notes": ["The remaining notes are on the crystal's structure and ground state.", "r²SCAN binds monovalent Cu in oxides too weakly against divalent Cu and the metal, by about 0.1 eV for each Cu atom in our test against measurement. So it makes Cu₂O unstable against CuO and Cu, though the real one is stable.", "Without a U, the gap in r²SCAN+rVV10 of a compound with moments on an open d shell can be several times too narrow.", "r²SCAN+rVV10 can choose the wrong magnetic order, or give one to a crystal that really has none."], "structure": {"cell": {"a": 4.723, "b": 4.868, "c": 10.525, "alpha": 87.84, "beta": 77.39, "gamma": 61.93}, "sites": [["Cu", "1a", 0, 0, 0], ["C", "2i", 0.4438, 0.7936, 0.336], ["S", "2i", 0.4492, 0.2722, 0.8437], ["O", "2i", 0.1393, 0.2574, 0.8815], ["O", "2i", 0.2747, 0.994, 0.1171], ["O", "2i", 0.4189, 0.5745, 0.869], ["F", "2i", 0.1607, 0.7896, 0.3825], ["F", "2i", 0.3194, 0.4334, 0.6162], ["F", "2i", 0.4133, 0.0675, 0.3706]], "relaxed_in": "r²SCAN+rVV10", "starting_structure": "a measured one from the Crystallography Open Database"}, "ground_state": {"method": "r²SCAN+rVV10", "program": "dft", "energy_above_hull_meV_per_atom": 128, "magnetic_order": "antiferromagnetic"}, "notes_on_the_results": {"notes": ["The anisotropy is not settled, since second variation couldn't be solved, and self-consistent runs alone aren't made for an order of so low a symmetry. The finest k-mesh has 30 points, with a smearing of 0.05 eV.", "The remaining notes are on the crystal's structure and ground state.", "Its volume ends 6% smaller than in the measured structure from which it began. The calculation leaves out thermal and zero-point expansion."]}, "run_times": {"this_calculation": ["r²SCAN single point with force-theorem magnetic anisotropy, stopped by an error (34 atoms, 30 k-points, spin-polarised): 48 s on 16 vCPUs (AMD EPYC).", "r²SCAN single point (34 atoms, 30 k-points, spin-polarised): 16 s on 16 vCPUs (AMD EPYC).", "pymatgen, Ewald sums of magnetic dipoles: 1 s on 4 vCPUs (Intel Xeon).", "Together these used 17 vCPU-minutes."]}}